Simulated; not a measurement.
{"formula": "K2CaYbBi2", "space_group": "P-4m2", "property": "Bader charges", "method": {"name": "r²SCAN+rVV10, with Bader's analysis of the density", "program": "our DFT code", "known_error": "In our tests on over 100 crystals, our DFT code's and VASP's mean charges of an element differed by 0.01 e in the median, and by about 0.3 e at most, in perchlorates, where our DFT code's match a calculation with all the electrons."}, "notes": ["A Bader charge is not an oxidation state: in a salt it's usually smaller, and in an alloy it also counts how the atoms share the space.", "Our own script averages the atoms' charges, and gives any maximum of the density on a bond between two like atoms of a non-metal or metalloid to those atoms.", "The values leave out spin–orbit coupling.", "The remaining notes are on the crystal's structure and ground state.", "r²SCAN binds trivalent Yb too weakly, by about 0.6 eV for each Yb atom beyond its usual error, and divalent YbCl₂ by 0.4, in our tests against measurement.", "r²SCAN puts ytterbium's filled 4f states too high, so the real gap may be much wider than r²SCAN's.", "With spin–orbit coupling a gap in r²SCAN+rVV10 is usually too narrow, so it needn't be nearer the real one than the gap without."], "structure": {"cell": {"a": 5.319, "c": 8.406}, "sites": [["K", "2g", 0, 0.5, 0.3648], ["Ca", "1a", 0, 0, 0], ["Yb", "1b", 0.5, 0.5, 0], ["Bi", "2g", 0, 0.5, 0.7898]], "relaxed_in": "r²SCAN+rVV10", "starting_structure": "a calculated one from the Open Quantum Materials Database"}, "values": {"mean_charges_e": {"K": 0.76, "Ca": 1.34, "Yb": 1.21, "Bi": -2.03}, "mean_basin_volumes_Å3": {"K": 27.1, "Ca": 16.9, "Yb": 22.8, "Bi": 71.9}}, "ground_state": {"method": "r²SCAN+rVV10", "program": "our DFT code", "energy_above_hull_meV_per_atom": 7, "magnetic_order": "none"}, "notes_on_the_results": {"notes": ["The remaining notes are on the crystal's structure and ground state.", "Spin–orbit coupling takes the ground state's density of states at the Fermi level from 0.00 to 2.48 per eV per atom."]}, "run_times": {"this_property": ["Our DFT code, r²SCAN+rVV10 single point with Bader charges (6 atoms, 150 k-points): 34 s on 4 vCPUs (Intel Xeon)."]}}